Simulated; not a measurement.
{"formula": "FeTa2O6", "space_group": "P4_2/mnm", "property": "phonon spectrum", "method": {"name": "harmonic phonons by finite displacements in r²SCAN+U", "program": "The DFT code for the forces and phonopy 4.13 for the interpolation, with our own scripts for the force constants and sums", "known_error": "In our tests of r²SCAN on magnetic insulators, mostly with a U, the highest optical frequency at Γ, without any longitudinal shift, was typically 1% from the measured one and at worst 35% (17 crystals), and the entropy, which lacks the spins' part, up to 22% too low (4)."}, "notes": ["The force constants are from frozen waves at 8 distinct wavevectors, on a superlattice that is at least 9 Å across. One 10.5 Å across wasn't run, since it might have passed our limits on one calculation's memory, time or number of runs.", "Its magnetic state has less symmetry than its space group, as has any distortion that comes with it, which can split modes, and where it makes two kinds of one named point, the softer is listed.", "The LO–TO splitting is from Born charges and ε∞ found by perturbation theory with PBEsol+U, on the crystal as relaxed in PBEsol+U, with a U of 3.5 eV on Fe, so the longitudinal modes and the highest frequency are less sure than the rest.", "On a superlattice under 10 Å across the displacements may be off by 5% or more, since it has few of the long waves on which they rest.", "The sums over the modes are given whether or not the crystal survives to each temperature, and leave out anharmonicity, thermal expansion and the spins' part.", "An instability between the calculated wavevectors could be missed, as could a weak one to a uniform strain.", "The Debye temperature is that of a Debye spectrum with the same mean frequency, and can lie far from the usual one, which rests on the sound waves.", "The dispersion's lines are in the reciprocal axes of the conventional cell, and run from Γ up to the wave that doubles the primitive cell. A point with * is interpolated, which is least sure for the lowest branches, and can make a real mode imaginary. At ζ = 0 the longitudinal modes have their shift for that direction. On a superlattice under 10 Å across, a low mode with * can be off by half or more, as one was in our test of HfVGe. The moments make some equivalent directions unlike. Each line is only one of those, and its indices don't say which.", "The values leave out spin–orbit coupling.", "The remaining notes are on the crystal's structure and ground state.", "In our tests on oxides, the gap in r²SCAN with a U missed measured ones by 0.5 eV on average, and was about as often too wide as too narrow.", "r²SCAN+U can choose the wrong magnetic order, or give one to a crystal that really has none."], "values": {"has_imaginary_modes": false, "highest_frequency_cm-1": 890, "optical_frequencies_at_gamma_cm-1": [37, 37, 116, 125, 125, 127, 173, 173, 178, 193, 193, 204, 213, 213, 216, 216, 224, 226, 230, 234, 244, 244, 281, 302, 302, 308, 402, 402, 407, 411, 423, 423, 431, 449, 449, 455, 489, 489, 509, 537, 573, 573, 577, 577, 622, 634, 664, 665, 683, 867, 890], "frequencies_at_zone_boundary_cm-1": {"M": [33, 33, 59, 59, 87, 87, 111, 111, 140, 140, 195, 195, 203, 203, 224, 224, 227, 227, 239, 239, 270, 270, 293, 293, 304, 304, 323, 323, 328, 328, 357, 357, 398, 398, 427, 427, 446, 446, 453, 453, 496, 496, 507, 507, 568, 568, 573, 573, 661, 661, 819, 819, 839, 839], "Z": [35, 35, 51, 51, 101, 101, 110, 110, 145, 145, 163, 163, 176, 176, 193, 193, 223, 223, 233, 233, 233, 233, 252, 252, 273, 273, 300, 300, 403, 403, 421, 421, 422, 422, 433, 433, 456, 456, 485, 485, 509, 509, 560, 560, 588, 588, 628, 628, 664, 664, 686, 686, 883, 883], "A": [38, 38, 62, 62, 108, 108, 118, 118, 144, 144, 179, 179, 194, 194, 200, 200, 239, 239, 247, 247, 252, 252, 305, 305, 308, 308, 322, 322, 336, 336, 382, 382, 409, 409, 411, 411, 420, 420, 479, 479, 495, 495, 496, 496, 553, 553, 586, 586, 661, 661, 827, 827, 831, 831], "X": [50, 50, 110, 110, 115, 115, 125, 125, 126, 126, 158, 158, 191, 191, 214, 214, 229, 229, 254, 254, 254, 254, 257, 257, 295, 295, 315, 315, 361, 361, 377, 377, 398, 398, 405, 405, 454, 454, 463, 463, 517, 517, 554, 554, 599, 599, 614, 614, 645, 645, 810, 810, 848, 848], "R": [58, 58, 100, 100, 108, 108, 126, 126, 140, 140, 178, 178, 183, 183, 220, 220, 222, 222, 224, 224, 242, 242, 269, 269, 278, 278, 329, 329, 366, 366, 383, 383, 393, 393, 413, 413, 444, 444, 491, 491, 498, 498, 560, 560, 586, 586, 622, 622, 644, 644, 821, 821, 835, 835]}, "dispersion_cm-1": {"(ζ, 0, 0)": {"ζ = 0": [0, 0, 0, 37, 37, 116, 125, 127, 128, 173, 173, 178, 193, 193, 204, 213, 216, 216, 224, 226, 230, 234, 244, 244, 281, 301, 302, 308, 345, 402, 402, 407, 411, 423, 426, 431, 449, 449, 455, 489, 509, 528, 537, 573, 577, 577, 622, 634, 664, 665, 683, 790, 867, 890], "ζ = 1/4*": [39, 55, 62, 79, 95, 114, 114, 123, 153, 153, 154, 171, 171, 199, 209, 217, 227, 234, 237, 238, 240, 248, 249, 256, 283, 295, 300, 300, 357, 378, 386, 402, 413, 414, 414, 415, 449, 456, 458, 466, 526, 533, 537, 547, 585, 586, 614, 629, 650, 661, 742, 811, 853, 878], "ζ = 1/2": [50, 50, 110, 110, 115, 115, 125, 125, 126, 126, 158, 158, 191, 191, 214, 214, 229, 229, 254, 254, 254, 254, 257, 257, 295, 295, 315, 315, 361, 361, 377, 377, 398, 398, 405, 405, 454, 454, 463, 463, 517, 517, 554, 554, 599, 599, 614, 614, 645, 645, 810, 810, 848, 848]}, "(ζ, ζ, 0)": {"ζ = 0": [0, 0, 0, 37, 37, 116, 125, 127, 128, 173, 173, 178, 193, 193, 204, 213, 216, 216, 224, 226, 230, 234, 244, 244, 281, 301, 302, 308, 345, 402, 402, 407, 411, 423, 426, 431, 449, 449, 455, 489, 509, 528, 537, 573, 577, 577, 622, 634, 664, 665, 683, 790, 867, 890], "ζ = 1/4*": [50, 50, 61, 71, 114, 115, 116, 119, 128, 154, 165, 178, 189, 194, 220, 228, 230, 230, 234, 245, 251, 259, 265, 267, 283, 289, 299, 317, 340, 364, 376, 392, 396, 409, 416, 424, 440, 449, 465, 488, 503, 508, 529, 572, 574, 578, 599, 600, 636, 669, 773, 824, 845, 873], "ζ = 1/2": [33, 33, 59, 59, 87, 87, 111, 111, 140, 140, 195, 195, 203, 203, 224, 224, 227, 227, 239, 239, 270, 270, 293, 293, 304, 304, 323, 323, 328, 328, 357, 357, 398, 398, 427, 427, 446, 446, 453, 453, 496, 496, 507, 507, 568, 568, 573, 573, 661, 661, 819, 819, 839, 839]}, "(0, 0, ζ)": {"ζ = 0": [0, 0, 0, 37, 37, 116, 125, 125, 127, 173, 173, 178, 193, 193, 204, 213, 213, 216, 216, 225, 226, 230, 234, 244, 244, 302, 302, 308, 402, 402, 407, 411, 423, 423, 431, 449, 449, 455, 489, 489, 505, 509, 573, 573, 577, 577, 622, 634, 664, 665, 670, 683, 874, 890], "ζ = 1/4*": [26, 26, 41, 41, 60, 115, 115, 123, 132, 164, 165, 165, 182, 195, 195, 202, 218, 218, 221, 221, 241, 241, 243, 244, 248, 298, 301, 301, 402, 402, 412, 417, 423, 423, 428, 449, 452, 452, 487, 487, 507, 509, 565, 565, 585, 585, 624, 632, 664, 664, 677, 686, 876, 888], "ζ = 1/2": [35, 35, 51, 51, 101, 101, 110, 110, 145, 145, 163, 163, 176, 176, 193, 193, 223, 223, 233, 233, 233, 233, 252, 252, 273, 273, 300, 300, 403, 403, 421, 421, 422, 422, 433, 433, 456, 456, 485, 485, 509, 509, 560, 560, 588, 588, 628, 628, 664, 664, 686, 686, 883, 883]}}, "density_of_states": {"bin_width_cm-1": 50, "percent_of_modes": [2, 6, 10, 8, 13, 10, 4, 8, 9, 6, 5, 6, 4, 3, 0, 1, 4, 2]}, "mean_frequency_cm-1": 359, "mean_frequency_by_element_cm-1": {"Fe": 192, "Ta": 167, "O": 450}, "debye_temperature_of_the_mean_frequency_K": 688, "widest_gap_cm-1": 0, "zero_point_energy_meV_per_atom": 66.7, "vibrational_free_energy_meV_per_atom": {"50 K": 66, "100 K": 65, "200 K": 55, "298 K": 38, "600 K": -50, "1000 K": -221}, "vibrational_entropy_J_per_K_mol_atoms": {"50 K": 1.6, "100 K": 5.2, "200 K": 13.1, "298 K": 20.0, "600 K": 34.9, "1000 K": 47.0}, "isochoric_heat_capacity_J_per_K_mol_atoms": {"50 K": 3.0, "100 K": 7.9, "200 K": 15.2, "298 K": 19.0, "600 K": 23.1, "1000 K": 24.2}, "isochoric_specific_heat_at_298_K_J_per_g_K": 0.334, "mean_on_site_force_constant_N_per_m": {"Fe": 136, "Ta": 449, "O": 225}, "rms_displacement_along_one_axis_at_298_K_Å": {"Fe": 0.074, "Ta": 0.07, "O": 0.077}, "rms_displacement_along_one_axis_at_0_K_Å": {"Fe": 0.042, "Ta": 0.029, "O": 0.054}, "rms_displacement_by_axis_at_298_K_Å": {"Fe": {"c": 0.069, "perpendicular to c": 0.077}, "Ta": {"c": 0.066, "perpendicular to c": 0.072}, "O": {"c": 0.072, "perpendicular to c": 0.079}}}, "structure": {"cell": {"a": 4.77, "c": 9.204}, "sites": [["Fe", "2a", 0, 0, 0], ["Ta", "4e", 0, 0, 0.3307], ["O", "4f", 0.3116, 0.3116, 0], ["O", "8j", 0.2932, 0.2932, 0.32]], "relaxed_in": "r²SCAN+U (U = 2.5 eV on Fe)", "starting_structure": "a measured one from the Crystallography Open Database"}, "ground_state": {"method": "r²SCAN+U", "program": "dft", "energy_above_hull_meV_per_atom": 0, "magnetic_order": "antiferromagnetic"}, "notes_on_the_results": {"notes": ["The optical frequencies at Γ are without the shift of the longitudinal modes, which takes none above the highest.", "The zone's boundary is listed only where a wave doubles the cell. The softest mode there has 99% of its kinetic energy on Ta, and moves the atoms mostly perpendicular to c. Ta moves furthest.", "The spectrum has no gap wider than 6 cm⁻¹.", "The forces are those of its calculated antiferromagnetic order at 0 K."]}, "run_times": {"this_property": ["r²SCAN+U single point, 132 runs (spin-polarised): from 36 s (36 atoms, 64 k-points) to 4.9 min (72 atoms, 32 k-points) on 16 vCPUs (AMD EPYC), summing to 4.3 h.", "PBEsol+U single point, 2 runs (36 atoms, 24 k-points, spin-polarised): 38 to 40 s each on 4 vCPUs (AMD EPYC).", "PBEsol+U single point (36 atoms, 90 k-points, spin-polarised): 31 s on 16 vCPUs (AMD EPYC).", "PBEsol+U search for the lowest filling of the orbitals (36 atoms, 12 k-points, spin-polarised, light settings): 2.4 min on 4 vCPUs (AMD EPYC).", "PBEsol+U relaxation (36 atoms, 24 k-points, spin-polarised, 5 steps): 19 s on 16 vCPUs (AMD EPYC).", "PBEsol+U single point with band energies, 2 runs (36 atoms, 90 k-points, spin-polarised): 38 s (bands at 29 k-points) and 69 s (bands at 56 k-points) on 16 vCPUs (AMD EPYC).", "PBEsol+U DFPT permittivity and Born charges with their ground state (36 atoms, 32 k-points, 32-point k-mesh for the field's response in a reduced basis, spin-polarised): 8.7 min on 16 vCPUs (AMD EPYC).", "phonopy, phonon spectrum and thermal properties from given force constants (18 atoms): 4 s on 4 vCPUs (AMD EPYC).", "phonopy, phonon density of states from given force constants (18 atoms): 2 s on 4 vCPUs (AMD EPYC).", "phonopy, phonon dispersion from given force constants (18 atoms): 2 s on 4 vCPUs (AMD EPYC).", "Together these used 72 vCPU-hours."]}}